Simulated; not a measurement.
{"formula": "CrBr2F2", "space_group": "Cmmm", "property": "magnetic ordering temperature, exchange couplings and magnons", "method": {"name": "r²SCAN+U+rVV10 (U = 1 eV on Cr) fit to collinear orders' energies, with a classical Monte Carlo", "program": "The DFT code and UppASD 6.0.2", "known_error": "On oxides and fluorides with a U it was mostly too low, and came within a quarter of the measured ordering temperature for 7 of 9 in our first test but only 1 of 11 in a second, where it gave 0.1 to 2 times the measured one, and it was far too high for a ferromagnetic iodide."}, "notes": ["The couplings are from the energies of collinear orders, with the relaxed crystal held. 14 runs were made, in cells of up to 20 atoms. The k-meshes have 48 to 96 points. The order's distortion, which is averaged out of the structure, is left out of these runs too. It lowers the calculated order, so the model can understate that order's stability and its ordering temperature.", "The Curie–Weiss temperature is much rougher than an ordering temperature, and can have the wrong sign where couplings compete.", "With the same couplings, quantum spins S would have mean-field and Curie–Weiss temperatures (S + 1)/S times as large as these classical ones.", "With a U the couplings and magnons may still be too strong. Classical spins order too low, which can hide that in the temperature.", "The remaining notes are on the crystal's structure and ground state.", "A non-collinear magnetic order, of which none was calculated, may be lower.", "In our tests on five chlorides and bromides, the gap in r²SCAN with a U was up to 1.5 eV too narrow. We have tested no fluoride, whose gap may be several eV too narrow.", "r²SCAN+U+rVV10 can choose the wrong magnetic order, or give one to a crystal that really has none."], "caution": "Some of these results are doubtful; see the notes after them.", "values": {"neel_temperature_K": null}, "structure": {"cell": {"a": 7.736, "b": 8.633, "c": 2.926}, "sites": [["Cr", "2a", 0, 0, 0], ["Br", "4i", 0, 0.2892, 0], ["F", "4h", 0.1609, 0, 0.5]], "relaxed_in": "r²SCAN+U+rVV10 (U = 1 eV on Cr)", "starting_structure": "a calculated one, made by putting other elements into a structure from the Materials Project or the Crystallography Open Database and relaxing it with the learned potential PET-OMat"}, "ground_state": {"method": "r²SCAN+U+rVV10", "program": "dft", "energy_above_hull_meV_per_atom": 119, "magnetic_order": "antiferromagnetic"}, "notes_on_the_results": {"notes": ["The fit is too poor for any of the figures below to be given as a value. Such a misfit comes from couplings of more than two spins, from orbitals that are filled differently in different orders, or from longer couplings than could be fitted.", "They are fitted to E = −Σ J e·e over pairs of unit vectors, so a positive J favours parallel spins. There are 4 couplings, out to 6.5 Å, which take in those of longer bonds. Of the couplings, 3 are too small to tell from none, and taken as none. The fit misses the energies by 6.7 meV per spin, where those energies span 23 meV per spin. The spins are Cr 2.9 μB, by the orders' net moments.", "The chief couplings in meV, each with the first atom's number of such neighbours and how their spins lie: Cr–Cr −3.48 (2 at 5.85 Å, opposed).", "All of one atom's couplings add up to: Cr +6.97 meV. In such a sum each counts as positive where it favours this order. In the model, parallel spins lie 7.0 meV per spin above this order, with the structure held.", "In the model this order is stable against every small turn, so no spiral, canting or other order lies lower.", "In a classical Monte Carlo (UppASD) it orders at 0.68 K, against 27 K in mean field. Its couplings of over a twentieth of the strongest join the spins only into chains. The Monte Carlo's figure then rests on what little holds the order together, and on the shape of the sample that was simulated, so it isn't given as a value. Whether and where the real crystal orders would also depend on quantum fluctuations and on the anisotropy, which is left out. The Curie–Weiss temperature is −27 K for these classical spins.", "Magnons, by UppASD's linear spin-wave theory without anisotropy: their band is 4.9 meV wide, and long waves travel at 4.3 km/s in the fastest direction. The long waves' speed in the slowest direction couldn't be settled.", "The remaining notes are on the crystal's structure and ground state.", "In its magnetic order, a distortion shifts atoms by up to 0.01 Å, which is averaged out in the structure that is given."]}, "run_times": {"this_property": ["r²SCAN+U+rVV10 single point, 8 runs (spin-polarised): from 4 s (10 atoms, 96 k-points) to 39 s (20 atoms, 48 k-points) on 16 vCPUs, summing to 91 s.", "r²SCAN+U+rVV10 single point, 6 runs (10 atoms, 96 k-points, spin-polarised): 8 to 21 s each on 4 vCPUs (Intel Xeon), summing to 94 s.", "UppASD, classical Heisenberg Monte Carlo temperature scan with the model's ground state and spin waves (4 spins and 4 couplings per cell, supercells of some thousands of spins): 35 s on 16 vCPUs (AMD EPYC).", "Together these used 40 vCPU-minutes."]}}